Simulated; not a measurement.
{"formula": "Sc5SeS4", "space_group": "Immm", "property": "orbital make-up of the electronic states", "method": {"name": "r²SCAN, with Löwdin's projections of the states", "program": "our DFT code", "known_error": "In our tests on 61 crystals, our DFT code and VASP agreed within 0.05 eV on a centre and 1 point on a share nine times in ten, but another choice of orbitals often changes a share by 10 to 60% of itself, and typically moves a centre by 0.1 eV, or by 0.3 for an early metal's d and 0.7 for a metal's p."}, "notes": ["Our DFT code projects the states on free atoms' orbitals, made orthogonal by Löwdin's method, and our own script averages over energy, so counts and shares are approximate.", "A shell's centre is the mean energy of the middle 80% of its filled states, over all its element's atoms, and its marks are the means around their 10% and 90% points. Its count includes its share of the bonds, so a formally empty shell has one too.", "Energies are from the Fermi level, and states are counted down to −17 eV. A shell may have gaps between its marks, so its centre is a mean and needn't be a level. Weight in a distant band can pull a mark far out, and the centre too.", "Densities of states are of both spins, and are converged to about 5%, except beside narrow peaks and in dips. Those at the Fermi level are averaged over about 0.1 eV, so beside a steep edge they take in its tail.", "The rest of the states lies in shells that aren't named, such as most elements' outer s, or in no orbital, as between the atoms. Most metals' empty p shells aren't projected on, so their neighbours' counts and shares take in part of that weight.", "The d shell of Sc is wide enough to take in part of the neighbours' states, so its weight in the filled states and at the Fermi level can be too high.", "These states are calculated without spin–orbit coupling, which would split Se 4p."], "caution": "The crystal's structure or ground state is in some doubt; see the notes after the results.", "structure": {"cell": {"a": 3.714, "b": 5.268, "c": 18.603}, "sites": [["Sc", "2a", 0, 0, 0], ["Sc", "4i", 0, 0, 0.1997], ["Sc", "4i", 0, 0, 0.3928], ["Se", "2d", 0.5, 0, 0.5], ["S", "4j", 0.5, 0, 0.1002], ["S", "4j", 0.5, 0, 0.2975]], "relaxed_in": "r²SCAN", "starting_structure": "a calculated one from the Alexandria database"}, "values": {"filled_shells": {"Sc 3d": {"electrons_per_atom": 2.0, "centre_eV": -3.57, "lower_mark_eV": null, "upper_mark_eV": -0.2}, "Se 4p": {"electrons_per_atom": 4.7, "centre_eV": -5.34, "lower_mark_eV": -6.9, "upper_mark_eV": -4.1}, "S 3p": {"electrons_per_atom": 4.8, "centre_eV": -5.69, "lower_mark_eV": -7.0, "upper_mark_eV": -4.6}}, "states_at_the_fermi_level_per_eV_per_atom": 0.53, "mean_states_per_eV_per_atom_in_ranges_from_the_fermi_level": {"−1.5 to 0 eV": 0.3, "−0.3 to 0 eV": 0.49, "0 to 0.3 eV": 0.62, "0 to 1.5 eV": 1.01}, "shares_at_the_fermi_level_percent": {"Sc 3d": 86, "S 3p": 5, "Se 4p": 1, "the rest": 8}, "states_at_the_fermi_level_per_eV_per_atom_of_its_element": {"Sc 3d": 0.92, "Se 4p": 0.07, "S 3p": 0.066}}, "ground_state": {"method": "r²SCAN", "program": "our DFT code", "energy_above_hull_meV_per_atom": 42, "magnetic_order": "none"}, "notes_on_the_results": {"notes": ["Part of Sc 3d lies far down, among the s bands, which pull its lower mark down to −9.9 eV, so that isn't given as a value.", "Within 1.5 eV of the Fermi level the density of states, per eV and atom and averaged over about 0.1 eV, is highest (1.78) at the upper end of that range. Within 1.5 eV of the Fermi level it is lowest (0.13) at the lower end of that range.", "The remaining notes are on the crystal's structure and ground state.", "Another structure of this formula, one from Alexandria in space group R-3m, lies 9 meV per atom below the crystal."]}, "run_times": {"this_property": ["Our DFT code, r²SCAN single point with density of states (10 atoms, 10×10×10 k-mesh, 18×18×18 k-mesh for the density of states): 49 s on 16 vCPUs (AMD EPYC)."]}}